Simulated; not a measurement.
{"formula": "Ca2FeIr2", "space_group": "Immm", "property": "relaxed structure and formation energy", "method": {"name": "r²SCAN", "program": "dft", "known_error": "On magnetic metals in our tests, it missed measured formation enthalpies by 0.08 eV per atom and volumes by 2% on average. Its competing phases and elements may have used any of our builds. Put on one zero, their energies agreed within 0.13 meV per atom in nine of ten, but about one magnetic run in fifty ended in another state."}, "notes": ["A learned potential took the relaxation's first steps, and DFT finished it. No distortion of lower symmetry was looked for, except any that an order of spins or orbitals brings, so the crystal may be unstable against one.", "The values with spin–orbit coupling rest on a further run, with no atom moved and the spins started along c. All the others leave it out.", "The hull is built from a list of measured and predicted phases of these elements, in the same method. Most of those were relaxed by a learned potential and then loosely by DFT, which in a few left the potential's cell as it was.", "In our tests the cohesive energies of 22 transition metals missed by 0.4 eV per atom on average, and a compound carries its elements' errors in proportion.", "The states at the Fermi level are averaged over about 0.1 eV.", "The formation energy is relative to fcc Ca, ferromagnetic bcc Fe and fcc Ir.", "Our list of phases has no other structure of this formula, so none was compared.", "r²SCAN puts the magnetic metals Cr, Fe and Co too low in energy beside many of their compounds, so one that has been made can seem unstable, most of all where that element is among its competing phases. In our tests, the formation energies of CoSb, Co₂P, Zr₂Co, HfCo₂, FeGe, FeSi and Cr₃Si lay about 0.1 to 0.2 eV per atom above measured ones, but those of Pt's alloys with Cr or Fe (CrPt₃, FePt, FePt₃ and Fe₃Pt) lay about as far below.", "r²SCAN can give a metal moments that are too large, or that the real one lacks, and can choose the wrong order."], "values": {"formation_energy_eV_per_atom": -0.357, "energy_above_hull_meV_per_atom": 11, "cohesive_energy_eV_per_atom": 4.97, "band_gap_eV": 0.0, "states_at_fermi_level_per_eV_per_atom": 0.83, "unenhanced_sommerfeld_coefficient_mJ_per_K2_per_mol_of_atoms": 1.96, "density_g_per_cm3": 8.58, "volume_Å3_per_atom": 20.14, "magnetic_order": "antiferromagnetic", "kind_of_order_is_decided_in_this_method": true, "net_moment_μB_per_formula_unit": 0.0, "formation_energy_with_spin_orbit_eV_per_atom": -0.352, "band_gap_with_spin_orbit_eV": 0.0, "states_at_fermi_level_with_spin_orbit_per_eV_per_atom": 0.77, "dimensions_of_bonding": 3, "is_polar": false, "nearest_neighbours_Å": {"Fe–Ir": 2.5, "Ca–Ir": 3.05}, "neighbours": {"Ca": "6 Ir at 3.05 Å, 4 Fe (2 at 3.24 and 2 at 3.41 Å) and 4 Ca at 3.49 Å", "Fe": "4 Ir at 2.50 Å and 8 Ca (4 at 3.24 and 4 at 3.41 Å) [distorted icosahedron]", "Ir": "2 Fe at 2.50 Å, 2 Ir at 2.53 and 2.80 Å and 6 Ca at 3.05 Å"}, "lowest_mixture_of_other_formulas": [{"formula": "CaIr2", "space_group": "P6_3/mmc", "share_of_atoms": 0.396, "formation_energy_eV_per_atom": -0.545, "structure_is_by_analogy": true}, {"formula": "Ca5Ir2", "space_group": "C2/c", "share_of_atoms": 0.375, "formation_energy_eV_per_atom": -0.347, "structure_is_from": "Alexandria"}, {"formula": "Fe7Ir", "space_group": "Im-3m", "share_of_atoms": 0.229, "formation_energy_eV_per_atom": -0.096, "structure_is_by_analogy": true}], "energy_above_that_mixture_meV_per_atom": 11}, "structure": {"cell": {"a": 4.151, "b": 5.33, "c": 9.101}, "sites": [["Ca", "4i", 0, 0, 0.2978], ["Fe", "2b", 0, 0.5, 0.5], ["Ir", "4g", 0, 0.2629, 0]], "relaxed_in": "r²SCAN", "before_relaxation": {"source": "a calculated one from the Alexandria database", "space_group": "Immm", "cell": {"a": 4.187, "b": 5.299, "c": 9.192}, "sites": [["Ca", "4i", 0, 0, 0.2986], ["Fe", "2b", 0, 0.5, 0.5], ["Ir", "4g", 0, 0.2612, 0]]}}, "run_times": {"relaxation_and_ground_state": ["The learned potential PET-OMat, first guess at the structure, which DFT may not use (5 atoms): 9 s on 4 vCPUs (AMD EPYC).", "r²SCAN single point, 5 runs (5 atoms): from 11 s (120 k-points, spin-polarised) to 37 s (864 k-points, spin-polarised) on 4 vCPUs (AMD EPYC), summing to 97 s.", "r²SCAN single point, 5 runs (10 atoms, spin-polarised): from 5 s (270 k-points, light settings) to 16 s (432 k-points) on 16 vCPUs (AMD EPYC), summing to 56 s.", "r²SCAN relaxation, 3 runs (spin-polarised): from 15 s (10 atoms, 240 k-points, 6 steps) to 22 s (5 atoms, 432 k-points, 9 steps) on 16 vCPUs (AMD EPYC), summing to 58 s.", "r²SCAN single point with band energies (10 atoms, 432 k-points, bands at 294 k-points, spin-polarised): 30 s on 16 vCPUs (AMD EPYC).", "r²SCAN single point with density of states (10 atoms, 100 k-points, 800-point k-mesh for the density of states, spin-polarised): 19 s on 16 vCPUs (AMD EPYC).", "r²SCAN+SOC single point with density of states (10 atoms, 100 k-points, 800-point k-mesh for the density of states): 77 s on 16 vCPUs (AMD EPYC).", "Together these used 71 vCPU-minutes."]}}